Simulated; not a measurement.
{"title": "H₂O breaking the last Si–N back bond of (*N)SiF₃, on β-Si₃N₄(0001) with 6.0 NH₂ and 6.0 NH per nm² (after 2 HF)", "sort": "cleavage of the last back bond", "process": "chemical etching, by neutral molecules or atoms in a vacuum, with no ions, light or solvent", "equation": "(*N)SiF₃ + H₂O(g) → *NH + SiF₃(OH)(g)", "notation": "A star marks an atom that is bound to the rest of the solid, a dot a dangling bond, and (g) one molecule or atom in the gas.", "surface": "β-Si₃N₄(0001) with 6.0 NH₂ and 6.0 NH per nm². On the reacting Si atom, F took the place of NH₂. The surface had already been through (*N)₂(*NH)SiF + HF(g) → (*N)₂SiF₂···*NH₂. Then came (*N)₂SiF₂ + HF(g) → (*N)SiF₃ + *NH. Each earlier step gave the lowest such product that a search found, whatever its barrier. In the form from which the energies count, the reacting atom also has a dative bond (Si85–N148), which the step's equation leaves out.", "molecules": ["H₂O, water"], "series": [{"series": "A molecule breaks one of a surface atom's bonds (the proton's relay: none; the surface: β-Si₃N₄(0001) with 6.0 NH₂ and 6.0 NH per nm²; the site: 1; the bond: to *N (a back bond); the atom's end groups: F₃; the atom's bonds to the solid: 1; the earlier steps: 2 × HF)", "what_changes": "the etchant", "here": "H₂O"}, {"series": "A molecule breaks one of a surface atom's bonds (the etchant: H₂O; the surface: β-Si₃N₄(0001) with 6.0 NH₂ and 6.0 NH per nm²; the site: 1; the bond: to *N (a back bond); the atom's end groups: F₃; the atom's bonds to the solid: 1; the earlier steps: 2 × HF)", "what_changes": "the proton's relay", "here": "none"}, {"series": "A molecule breaks one of a surface atom's bonds (the etchant: H₂O; the proton's relay: none; the surface: β-Si₃N₄(0001) with 6.0 NH₂ and 6.0 NH per nm²; the site: 1; the bond: to *N (a back bond); the atom's end groups: F₃; the atom's bonds to the solid: 1; the earlier steps: 2 × HF)", "what_changes": "the reacting element", "here": "Si"}, {"series": "A molecule breaks one of a surface atom's bonds (the etchant: H₂O; the proton's relay: none; the atom's end groups: F₃; the atom's bonds to the solid: 1; the earlier steps: 2 × HF; the kind of bond: one to the solid)", "what_changes": "the surface and its site", "here": "β-Si₃N₄(0001) with 6.0 NH₂ and 6.0 NH per nm²; site 1; (*N)SiF₃; bond to *N (a back bond)"}, {"series": "A molecule breaks one of a surface atom's bonds (the etchant: H₂O; the proton's relay: none; the surface: β-Si₃N₄(0001) with 6.0 NH₂ and 6.0 NH per nm²; the site: 1; the atom's end groups at first: F; the kind of bond: one to the solid; the earlier steps' gas: HF)", "what_changes": "the number of earlier steps on that atom, and where an atom has unlike bonds the one that breaks", "here": "2, (*N)SiF₃, bond to *N (a back bond)"}], "method": {"slab": "The slab was cut from the bulk crystal, with five atomic planes. Its lowest layers are held at the bulk's places, and their cut bonds are capped with H. Its top was annealed with the learned potential PET-MAD-S 1.6, and r²SCAN+rVV10 then chose among several forms. For this record DFT relaxed all but the 60 held atoms of the slab's 161 (Si₄₅N₆₈H₄₅F₃), in a periodic cell of 13.16 by 13.16 Å at 120° (1.50 nm²) that is 25 Å high.", "dft": "Plane-wave PAW DFT, with a cutoff of 570 eV (around which the plane waves fade out), the Γ point alone, Gaussian smearing of 0.01 eV and a dipole correction. Each gas is one molecule in a box, at the same cutoff. Structures were converged on r²SCAN+rVV10's own forces, to 0.03 eV/Å unless a doubt says otherwise, by our optimiser, in which a learned potential only chooses the next point. Each energy is then a single point with a search for lower electronic states, magnetic ones included. The values in HSE06-D3(BJ), rev-vdW-DF2, RPBE and ωB97M-V are such single points on r²SCAN+rVV10's structures, and not those methods' own minima or saddles. RPBE has no dispersion term, so can put a state that dispersion binds, as it does a large adsorbed molecule, far too high.", "search": "Paths were searched with the potential PET-MAD (PET-MAD-S 1.6, learned from r²SCAN without spin), with D3(BJ) added. From 1 choice of reacting atoms it relaxed 171 poses with the bonds half made, tried to climb from 21 of them to saddles, and drove the bonds from 16 other starts, and found 24 paths, repeats included. 6 of the lowest paths were then tried in DFT. The record gives one that runs downhill from the gas if there is one, and otherwise the lowest, preferring those without side reactions. Each saddle has a negative curvature in DFT, and was followed down on both sides. A lower path, or another reaction altogether, may exist. Any barrier between the gas and the path's start wasn't searched for in DFT. Beside those counts, a second search from 33 new starts, with another learned potential, offered DFT two further paths. The path that is given came from it. The lowest product was also sought by a second search, from new starts.", "clusters": "A value “on a cluster” is the slab's in ωB97M-V, plus the named method's less ωB97M-V's on H9F3N2OSi3, which is cut from each structure around the reacting atoms, with H on its 5 cut bonds. A gas is its own cluster. Those runs are the DFT code's, all-electron and scalar-relativistic, with the functionals in x2c-TZVPPall with added diffuse functions, and with no counterpoise correction. CCSD(T) is on restricted Hartree–Fock orbitals, with a frozen core and frozen natural orbitals, in x2c-TZVPPall, and MP2 adds the step to x2c-QZVPPall with diffuse functions, without extrapolating. Whatever the cluster leaves out, such as most of a molecule's binding by dispersion, stays the hybrid's. As a test of the cut, the change from r²SCAN+rVV10 to ωB97M-V in the barrier differs by 0.04 eV between cluster and slab, or 3% of that value.", "zero_point_terms": "They are harmonic, from the vibrations of 11 atoms at and around the reacting bonds, with all the others held.", "warnings": "The optimiser's points go through the program's interface for dynamics, which can warn of a trajectory's energy whenever the search jumps to an unrelated structure. A real change of electronic state at a given structure shows against its single point, and is then listed as a doubt."}, "known_errors": ["Where 17 saddles from the same search were set against experiments, mostly for small molecules on silicon and metals, r²SCAN+rVV10's energy from the gas was off by 0.38 eV on average (70% of their mean size), and too low in 16. Against seven measured activation energies of eliminations from silanes, halodisilanes and germanes in the gas, r²SCAN+rVV10 with zero-point terms was off by 0.18 eV on average (8%), and missed our mark on the changes between like reactions (0.28 eV off, or about 100% of their mean size). On those molecules ωB97M-V (7%) and CCSD(T) (5%) met our marks. The highest step of one atom's removal didn't predict the measured activation energies of eight whole etches of Si and SiO₂, and missed our mark. Three of those, all by halogens or their atoms, had a stage for which no path to a stable product was found, and the other five were off by 0.8 eV on average (about 80%).", "In a random 44 steps with a whole barrier, a harder search from another seed moved that by a mean 0.04 eV (3%), and lowered no highest saddle by over 0.05 eV, but in two it found only a barrier 0.3 or 0.5 eV (5 or 48%) higher. Of eight with a partial or stray path, it lowered one by 1.05 eV (75% of those barriers' mean). Of 11 with no barrier, it gave a saddle in one. ", "Energies are electronic ones, extrapolated to no smearing, with no zero-point, thermal or entropy terms and no spin–orbit coupling. They hold for this slab and coverage, and the slab's size wasn't varied for this case.", "A surface that earlier steps prepared may not be in its lowest form. "], "doubts": ["The crystal's own narrow channels run straight through the slab, to its held back."], "reacting_bonds": {"mechanism_searched": "The reacting Si atom gains OH, and the N atom from which it parts gains H.", "site_and_mechanism": "directly", "bonds_to_form": ["Si85–O162", "N94–H163"], "bonds_to_break": ["O162–H163", "Si85–N94"]}, "outcome": "One saddle was found on the path.", "values": [{"quantity": "barrier", "definition": "The energy of the saddle less that of the path's start.", "eV": {"r²SCAN+rVV10": 1.11, "CCSD(T) on a cluster": 1.25, "HSE06-D3(BJ)": 1.18, "rev-vdW-DF2": 1.07, "RPBE": 1.08, "ωB97M-V": 1.21}, "agreement": "The slab's 4 methods with dispersion span 0.14 eV, or 13% of r²SCAN+rVV10's value.", "zero_point_term_to_add_eV": {"r²SCAN+rVV10": -0.07}}, {"quantity": "saddle's energy from the gas", "definition": "The energy of the saddle less that of the reactants apart. It's negative where the saddle lies below the gas's level.", "eV": {"r²SCAN+rVV10": 0.52, "CCSD(T) on a cluster": 0.74, "HSE06-D3(BJ)": 0.66, "rev-vdW-DF2": 0.57, "RPBE": 1.02, "ωB97M-V": 0.68}, "agreement": "The slab's 4 methods with dispersion agree on the sign, and span 0.16 eV, or 31% of r²SCAN+rVV10's value. RPBE, without dispersion, has the same sign as r²SCAN+rVV10.", "zero_point_term_to_add_eV": {"r²SCAN+rVV10": 0.04}}, {"quantity": "reverse barrier", "definition": "The energy of the saddle less that of the path's end.", "eV": {"r²SCAN+rVV10": 1.58, "CCSD(T) on a cluster": 1.73, "HSE06-D3(BJ)": 1.63, "rev-vdW-DF2": 1.52, "RPBE": 1.79, "ωB97M-V": 1.67}, "agreement": "The slab's 4 methods with dispersion span 0.15 eV, or 9% of r²SCAN+rVV10's value.", "zero_point_term_to_add_eV": {"r²SCAN+rVV10": -0.09}}, {"quantity": "adsorption energy", "definition": "The energy of the path's start less that of the reactants apart. It's negative where the gas binds, before it reacts. Only places near the reacting sites were searched.", "eV": {"CCSD(T) on a cluster": -0.52, "HSE06-D3(BJ)": -0.53, "rev-vdW-DF2": -0.5, "RPBE": -0.06, "ωB97M-V": -0.53}, "zero_point_term_to_add_eV": {"r²SCAN+rVV10": 0.11}}, {"quantity": "reaction energy", "definition": "The energy of the products apart less that of the reactants apart. It's negative where the step releases energy. The surface after was relaxed from this path's end, and may not be in its lowest form.", "eV": {"r²SCAN+rVV10": -0.21, "CCSD(T) on a cluster": -0.26, "HSE06-D3(BJ)": -0.12, "rev-vdW-DF2": -0.25, "RPBE": -0.69, "ωB97M-V": -0.17}, "agreement": "The slab's 4 methods with dispersion agree on the sign, and span 0.13 eV, or 62% of r²SCAN+rVV10's value. RPBE, without dispersion, has the same sign as r²SCAN+rVV10.", "zero_point_term_to_add_eV": {"r²SCAN+rVV10": 0.06}}, {"quantity": "reaction energy before anything leaves", "definition": "The energy of the path's end less that of the reactants apart.", "eV": {"r²SCAN+rVV10": -1.06, "CCSD(T) on a cluster": -1.0, "HSE06-D3(BJ)": -0.97, "rev-vdW-DF2": -0.96, "RPBE": -0.76, "ωB97M-V": -0.99}, "agreement": "The slab's 4 methods with dispersion agree on the sign, and span 0.10 eV, or 9% of r²SCAN+rVV10's value. RPBE, without dispersion, has the same sign as r²SCAN+rVV10.", "zero_point_term_to_add_eV": {"r²SCAN+rVV10": 0.12}}, {"quantity": "desorption energy of what leaves", "definition": "The energy of the products apart less that of the path's end. It includes the surface's relaxation afterwards, and no barrier to it was searched for.", "eV": {"r²SCAN+rVV10": 0.84, "CCSD(T) on a cluster": 0.74, "HSE06-D3(BJ)": 0.85, "rev-vdW-DF2": 0.71, "RPBE": 0.07, "ωB97M-V": 0.82}, "agreement": "The slab's 4 methods with dispersion agree on the sign, and span 0.14 eV, or 17% of r²SCAN+rVV10's value. RPBE, without dispersion, has the same sign as r²SCAN+rVV10.", "zero_point_term_to_add_eV": {"r²SCAN+rVV10": -0.07}}], "rate_constants": {"about": "log₁₀ of rates in s⁻¹ over one saddle at one site, by harmonic transition-state theory. Each takes its method's energies, and r²SCAN+rVV10's quantum vibrations of the atoms that the zero-point terms cover, with those under 50 cm⁻¹ raised to that. The spread is that of the methods with dispersion. It isn't the whole error, since tunnelling, other paths, anharmonic motion and the other atoms' entropy are left out. None is given where a barrier is too low for the theory, or from a molecule that the method binds by under 3kT. They haven't been checked against measurements, and aren't rates of growth or etching.", "tables": [{"of": "From the gas over the saddle. It's for a free site and an ideal gas at 1 Torr, and holds while adsorbed molecules mostly desorb again. None is given where they would mostly fill the site.", "rates": [{"celsius": 25, "log10_per_second": {"r²SCAN+rVV10": -7.4, "CCSD(T) on a cluster": -11.1, "HSE06-D3(BJ)": -9.7, "rev-vdW-DF2": -8.3, "RPBE": -15.9, "ωB97M-V": -10.1}, "spread_in_decades": 3.7}, {"celsius": 250, "log10_per_second": {"r²SCAN+rVV10": -3.7, "CCSD(T) on a cluster": -5.8, "HSE06-D3(BJ)": -5.0, "rev-vdW-DF2": -4.2, "RPBE": -8.5, "ωB97M-V": -5.2}, "spread_in_decades": 2.1}, {"celsius": 600, "log10_per_second": {"r²SCAN+rVV10": -1.6, "CCSD(T) on a cluster": -2.8, "HSE06-D3(BJ)": -2.4, "rev-vdW-DF2": -1.9, "RPBE": -4.5, "ωB97M-V": -2.5}, "spread_in_decades": 1.2}]}, {"of": "From the path's start over the saddle. The molecule can desorb instead, so this doesn't rank gases by how readily they react.", "rates": [{"celsius": 25, "log10_per_second": {"r²SCAN+rVV10": -5.7, "CCSD(T) on a cluster": -8.2, "HSE06-D3(BJ)": -7.0, "rev-vdW-DF2": -5.1, "RPBE": null, "ωB97M-V": -7.4}, "spread_in_decades": 3.1}, {"celsius": 250, "log10_per_second": {"r²SCAN+rVV10": 1.7, "CCSD(T) on a cluster": 0.3, "HSE06-D3(BJ)": 1.0, "rev-vdW-DF2": 2.1, "RPBE": null, "ωB97M-V": 0.8}, "spread_in_decades": 1.8}, {"celsius": 600, "log10_per_second": {"r²SCAN+rVV10": 5.7, "CCSD(T) on a cluster": 4.8, "HSE06-D3(BJ)": 5.2, "rev-vdW-DF2": 5.9, "RPBE": null, "ωB97M-V": 5.1}, "spread_in_decades": 1.1}]}, {"of": "Backwards from the path's end over the saddle. The molecule can desorb instead, so this doesn't rank gases by how readily they react.", "rates": [{"celsius": 25, "log10_per_second": {"r²SCAN+rVV10": -13.5, "CCSD(T) on a cluster": -16.1, "HSE06-D3(BJ)": -14.4, "rev-vdW-DF2": -12.6, "RPBE": null, "ωB97M-V": -15.1}, "spread_in_decades": 3.5}, {"celsius": 250, "log10_per_second": {"r²SCAN+rVV10": -2.7, "CCSD(T) on a cluster": -4.2, "HSE06-D3(BJ)": -3.2, "rev-vdW-DF2": -2.2, "RPBE": null, "ωB97M-V": -3.6}, "spread_in_decades": 2.0}, {"celsius": 600, "log10_per_second": {"r²SCAN+rVV10": 3.1, "CCSD(T) on a cluster": 2.2, "HSE06-D3(BJ)": 2.8, "rev-vdW-DF2": 3.4, "RPBE": null, "ωB97M-V": 2.5}, "spread_in_decades": 1.2}]}]}, "notes": ["The search met a form of the surface 0.13 eV below the one that it began from, and energies count from the lower. A state that doesn't share that form may be too high by about as much.", "A separate search over sites and conformers found no product of this equation alone that lies more than 0.05 eV below this path's."], "states": {"about": "All of these are r²SCAN+rVV10's, unless a key names another method. An atom's number is its place in the cell, and a bonded neighbour is any atom within about 1.3 times the sum of the covalent radii, which at a saddle can be a mere contact. Energies count from the surface before the step, with any arriving gas far away. An imaginary wavenumber is from DFT's curvature along a direction that the optimiser's model gave, so its size is a lower limit. Stiff vibrations are the harmonic ones above 1300 cm⁻¹, of the atoms around the reacting bonds alone. A slab's gap and edges are those of the whole thin slab at its k-points, surface states and underside included, so they aren't the material's own. Where a molecule has no bound empty level, its LUMO is a state of its box. The dipole is the whole cell's, and is positive where its positive end is on top.", "in_order": [{"state": "the surface before the step", "is": "a minimum", "lengths_Å": {"Si85–N94": 1.74}, "bonded_neighbours_Å": {"Si85": "F157 1.61, F160 1.61, F158 1.64, N94 1.74, N148 2.07", "N94": "Si91 1.72, Si85 1.74, Si88 1.74"}, "bader_charges_e": {"Si85": 3.33, "N94": -2.38}, "gap_eV": {"r²SCAN+rVV10": 4.08, "HSE06-D3(BJ)": 4.62}, "band_edges_from_the_vacuum_eV": {"r²SCAN+rVV10": {"highest_filled": -4.98, "lowest_empty": -0.9}, "HSE06-D3(BJ)": {"highest_filled": -5.58, "lowest_empty": -0.96}}, "dipole_e_Å": 0.17}, {"state": "the arriving gas", "is": "a molecule of H₂O", "lengths_Å": {"O162–H163": 0.96}, "stiff_vibrations_per_cm": [1643, 3811, 3912], "bonded_neighbours_Å": {"O162": "H163 0.96, H164 0.96", "H163": "O162 0.96"}, "bader_charges_e": {"O162": -1.14, "H163": 0.57}, "homo_lumo_gap_eV": {"r²SCAN+rVV10": 7.22, "HSE06-D3(BJ)": 7.97}}, {"state": "the path's start", "is": "a minimum", "lengths_Å": {"Si85–O162": 3.7, "N94–H163": 4.32, "O162–H163": 0.97, "Si85–N94": 1.74}, "stiff_vibrations_per_cm": [1646, 3549, 3809], "bonded_neighbours_Å": {"Si85": "F160 1.61, F157 1.62, F158 1.65, N94 1.74, N148 2.02", "N94": "Si91 1.72, Si85 1.74, Si88 1.74", "O162": "H164 0.96, H163 0.97", "H163": "O162 0.97"}, "bader_charges_e": {"Si85": 3.33, "N94": -2.38, "O162": -1.22, "sum over the atoms from the gas": -0.03}, "gap_eV": {"r²SCAN+rVV10": 4.19, "HSE06-D3(BJ)": 4.76}, "dipole_e_Å": 0.03}, {"state": "the saddle", "is": "a saddle", "energy_eV": 0.52, "lengths_Å": {"Si85–O162": 1.93, "N94–H163": 1.49, "O162–H163": 1.1, "Si85–N94": 2.04}, "angles_deg": {"H163–O162–Si85": 80, "N94–Si85–O162": 75, "O162–H163–N94": 137, "Si85–N94–H163": 68}, "imaginary_wavenumber_per_cm": 520, "stiff_vibrations_per_cm": [1504, 2025, 3784], "bonded_neighbours_Å": {"Si85": "F157 1.63, F160 1.64, F158 1.65, O162 1.93, N148 1.93, N94 2.04", "N94": "Si91 1.73, Si88 1.75, Si85 2.04", "O162": "H164 0.97, H163 1.10, Si85 1.93", "H163": "O162 1.10"}, "bader_charges_e": {"Si85": 3.33, "N94": -2.27, "O162": -1.29, "H163": 0.6}, "gap_eV": {"r²SCAN+rVV10": 4.07, "HSE06-D3(BJ)": 4.65}, "dipole_e_Å": -0.04}, {"state": "the path's end", "is": "a minimum", "energy_eV": -1.06, "lengths_Å": {"Si85–O162": 1.66, "N94–H163": 1.01, "O162–H163": 2.39, "Si85–N94": 3.49}, "stiff_vibrations_per_cm": [3564, 3835], "bonded_neighbours_Å": {"Si85": "F157 1.61, F160 1.63, F158 1.64, O162 1.66, N148 1.97", "N94": "H163 1.01, Si91 1.69, Si88 1.72", "O162": "H164 0.96, Si85 1.66", "H163": "N94 1.01"}, "bader_charges_e": {"Si85": 3.36, "N94": -2.01, "O162": -1.42, "H163": 0.41}, "gap_eV": {"r²SCAN+rVV10": 4.09, "HSE06-D3(BJ)": 4.66}, "dipole_e_Å": -0.12}, {"state": "the surface after the step", "is": "a minimum", "lengths_Å": {"N94–H163": 1.01}, "stiff_vibrations_per_cm": [3569], "bonded_neighbours_Å": {"N94": "H163 1.01, Si91 1.71, Si88 1.72", "H163": "N94 1.01"}, "bader_charges_e": {"N94": -2.01, "H163": 0.39}, "gap_eV": {"r²SCAN+rVV10": 3.72, "HSE06-D3(BJ)": 4.21}, "band_edges_from_the_vacuum_eV": {"r²SCAN+rVV10": {"highest_filled": -4.26, "lowest_empty": -0.54}, "HSE06-D3(BJ)": {"highest_filled": -4.85, "lowest_empty": -0.64}}, "dipole_e_Å": 0.76}, {"state": "the leaving gas", "is": "a molecule of SiHOF₃", "lengths_Å": {"Si85–O162": 1.6}, "stiff_vibrations_per_cm": [3902], "bonded_neighbours_Å": {"Si85": "F157 1.56, F160 1.57, F158 1.57, O162 1.60", "O162": "H164 0.96, Si85 1.60"}, "bader_charges_e": {"Si85": 3.38, "O162": -1.43}, "homo_lumo_gap_eV": {"r²SCAN+rVV10": 8.54, "HSE06-D3(BJ)": 9.33}}]}, "structures": {"about": "Positions in Å of the reacting groups and the atoms that hold them, with the vacuum along +z. The minima and saddles are r²SCAN+rVV10's. The slab is periodic in its plane, so two bonded atoms may be printed a cell apart.", "the path's start": "Si85 1.69 3.71 15.11; Si88 3.97 4.03 13.11; Si91 1.18 5.18 12.96; N94 2.27 3.96 13.49; N148 0.29 5.02 14.50; F157 0.47 2.86 15.75; F158 2.78 2.52 15.48; F160 2.21 4.78 16.20; O162 0.65 0.16 15.27; H163 1.20 -0.10 14.51; H164 1.06 0.96 15.62", "the saddle": "Si85 1.70 4.42 15.59; Si88 4.00 4.04 13.16; Si91 1.20 5.14 12.99; N94 2.33 4.03 13.69; N148 0.23 5.05 14.51; F157 0.78 4.44 16.94; F158 3.02 3.73 16.29; F160 2.26 5.96 15.69; O162 1.14 2.61 15.23; H163 1.69 2.83 14.31; H164 1.70 2.08 15.82", "the path's end": "Si85 0.81 5.04 16.28; Si88 3.99 4.03 13.10; Si91 1.17 5.14 13.00; N94 2.29 3.91 13.32; N148 0.11 5.20 14.45; F157 -0.52 5.80 16.76; F158 1.43 4.88 17.79; F160 2.01 6.04 15.82; O162 0.79 3.40 15.99; H163 1.94 3.16 13.90; H164 1.12 2.93 16.76"}, "run_times": ["r²SCAN+rVV10 relaxation, with the learned potential PET-MAD choosing the steps, 20 runs (157 to 164 atoms): 32 to 364 s each on 16 vCPUs (AMD EPYC, Intel Xeon).", "r²SCAN+rVV10 single point, with a search for lower electronic states, 23 runs (157 to 164 atoms): 46 to 157 s each on 16 vCPUs (AMD EPYC, Intel Xeon).", "search for the lowest product with the learned potential PET-MAD and D3(BJ), 4 runs (159 to 164 atoms): 512 to 771 s each on 16 vCPUs (AMD EPYC).", "r²SCAN+rVV10 relaxation of a molecule in the DFT code, with the learned potential PET-MAD choosing the steps, 4 runs (2 to 6 atoms): 11 to 47 s each on 8 vCPUs (AMD EPYC, Intel Xeon).", "r²SCAN+rVV10 single point of a molecule in the DFT code, with a search for lower electronic states, 4 runs (2 to 6 atoms): 12 to 59 s each on 8 vCPUs (AMD EPYC, Intel Xeon).", "relaxations with the learned potential PET-MAD and D3(BJ) (161 atoms): 1,109 s on 8 vCPUs (AMD EPYC).", "search for the step's paths with the learned potential PET-MAD and D3(BJ) (164 atoms): 10,073 s on 16 vCPUs (AMD EPYC).", "starts for a second search with the learned potential PET-MAD and D3(BJ) (164 atoms): 712 s on 8 vCPUs (AMD EPYC).", "searches for saddles and their ends with a learned potential, and not DFT (164 atoms): 374 s on one shared H100.", "single points on a second search's paths with the learned potential PET-MAD and D3(BJ) (164 atoms): 517 s on 4 vCPUs (AMD EPYC).", "r²SCAN+rVV10 search for saddles and their ends in the DFT code, with the learned potential PET-MAD choosing the steps, 2 runs (164 atoms): 519 to 2,223 s each on 16 vCPUs (Intel Xeon).", "first guesses at the step's saddles with the learned potential PET-MAD and D3(BJ) (164 atoms): 761 s on 16 vCPUs (AMD EPYC).", "relaxations with a learned potential, and not DFT (158 atoms): 35 s on one shared H100.", "checks of the proposed structures with the learned potential PET-MAD and D3(BJ) (164 atoms): 51 s on 8 vCPUs (Intel Xeon).", "rev-vdW-DF2 single point of a molecule in the DFT code, with a search for lower electronic states, 2 runs (3 to 6 atoms): 13 to 20 s each on 8 vCPUs (AMD EPYC).", "RPBE single point of a molecule in the DFT code, with a search for lower electronic states, 2 runs (3 to 6 atoms): 6 to 13 s each on 8 vCPUs (AMD EPYC).", "HSE06-D3(BJ) single point of a molecule in the DFT code, with a search for lower electronic states, 2 runs (3 to 6 atoms): 12 to 23 s each on 8 vCPUs (AMD EPYC).", "ωB97M-V single point of a molecule in the DFT code, with a search for lower electronic states, 2 runs (3 to 6 atoms): 32 to 62 s each on 8 vCPUs (AMD EPYC).", "rev-vdW-DF2 single point, with a search for lower electronic states (161 atoms): 71 s on 16 vCPUs (Intel Xeon).", "RPBE single point, with a search for lower electronic states (161 atoms): 23 s on 16 vCPUs (AMD EPYC).", "HSE06-D3(BJ) single point, with a search for lower electronic states (161 atoms): 257 s on 16 vCPUs (Intel Xeon).", "ωB97M-V single point, with a search for lower electronic states (161 atoms): 1,027 s on 16 vCPUs (Intel Xeon).", "rev-vdW-DF2 single points on 4 structures in the DFT code, with a search for lower electronic states (164 atoms): 280 s on 16 vCPUs (Intel Xeon).", "RPBE single points on 4 structures in the DFT code, with a search for lower electronic states (164 atoms): 181 s on 16 vCPUs (Intel Xeon).", "HSE06-D3(BJ) single points on 4 structures in the DFT code, with a search for lower electronic states (164 atoms): 2,443 s on 16 vCPUs (AMD EPYC).", "ωB97M-V single points on 4 structures in the DFT code, with a search for lower electronic states (164 atoms): 2,812 s on 16 vCPUs (Intel Xeon).", "r²SCAN+rVV10 force constants by finite differences in the DFT code, 5 runs (158 to 164 atoms): 434 to 1,195 s each on 16 vCPUs (AMD EPYC 9755).", "r²SCAN+rVV10 force constants by finite differences in the DFT code, 2 runs (3 to 6 atoms): 34 to 153 s each on 8 vCPUs (AMD EPYC).", "single points of a molecule or a capped cluster in HSE06-D3(BJ), ωB97M-V, r²SCAN+rVV10, in a triple-zeta basis, in the DFT code, 7 runs (3 to 18 atoms): 4 to 12 s each on 8 vCPUs (AMD EPYC).", "CCSD(T) of a molecule or a capped cluster in a triple-zeta basis, with MP2 in a quadruple-zeta one, in the DFT code, 4 runs (15 to 18 atoms): 59 to 356 s each on 16 vCPUs (AMD EPYC, Intel Xeon, Intel Xeon 6975P-C).", "CCSD(T) of a molecule or a capped cluster in a triple-zeta basis, with MP2 in a quadruple-zeta one, in the DFT code, 3 runs (3 to 12 atoms): 4 to 23 s each on 8 vCPUs (AMD EPYC)."]}